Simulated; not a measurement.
{"molecule": "RuCp(allyl)(CO)", "what": "How (allyl)(carbonyl)(cyclopentadienyl)ruthenium ionises, takes up an electron and breaks into ions, in the gas", "formula": "C9H10ORu", "ligands": {"Cp": "cyclopentadienyl", "allyl": "allyl", "CO": "carbonyl"}, "about": "Each species is calculated as one molecule in vacuum, in its lowest form found. Molecules are chosen to fill series, and some have never been made.", "series": ["The ions of Ru(allyl)(CO)X, in the gas", "The ions of RuCp(CO)X, in the gas", "Ions by the loss of X from Ru(allyl)(CO)X, in the gas", "Ions by the loss of Cp from RuCp(CO)X, in the gas", "Ions by the loss of allyl from Ru(allyl)(CO)X, in the gas", "Ions by the loss of X from RuCp(CO)X, in the gas", "Ions by the loss of CO from Ru(allyl)(CO)X, in the gas", "Ions by the loss of CO from RuCp(CO)X, in the gas"], "method": {"program": "PySCF 2.15.1, with density fitting. Our own code converges most of its orbitals, by direct minimisation, moves the atoms, and does some of its sums in a faster order.", "structures": "Relaxed in ωB97X-D3(BJ) and def2-TZVP (def2-SVP on C and H past 12 atoms), with core potentials beyond Kr, and with diffuse s and p functions for an anion. Differences of its forces gave the harmonic vibrations. Hirshfeld's charges and spins rest on spherical, spin-restricted Hartree–Fock atoms in their ground configurations, with fractional fillings.", "search": "A neutral's shapes, conformers and spins were searched with the learned potential OrbMol-v2, and then with DFT. Each ion was relaxed in its likely spins, first in def2-SVP, from the neutral's structure, from forms that the potential proposed and, with up to 8 atoms, from stretched and bent ones. It's the lowest form that any start reached, even if its bonds changed. Other isomers weren't searched for, and may lie lower. For RuCp(allyl)(CO)⁻, a low form with other bonds that the search had passed over was then tried in ωB97M-V. Whatever its spin, such a further form is given only if, with the shared terms, it's over 0.05 eV below the first in ωB97M-V, and below it in another functional too.", "energies": "Differences of single points on those structures, with all electrons and scalar relativity (X2C), in x2c-TZVPPall with diffuse s, p and d functions (on H, x2c-TZVPall with a diffuse s). Each electronic state is the lowest found in ωB97X-D3(BJ), and the other methods start from it. Open shells are unrestricted, and so is a singlet where that was found to lower it. The main method is ωB97M-V, whose VV10 term is added after convergence, and B2GP-PLYP is a double hybrid. Each species has the spin that is lowest in ωB97M-V, unless all three other functionals put another lower. PBE0, and r²SCAN more so, tend to spread a hole or an extra electron too widely, which makes such ions too stable. An anion counts only if it holds its electron, in ωB97M-V and at its own structure, since the energy of one that doesn't depends on the basis.", "shared_terms": "Every method's value includes the same spin–orbit shift, from two-component X2C with Boettger's screening, in a split-valence basis, with 30% exact and 70% non-collinear Slater exchange, whose spin part is scaled where a transition metal's spin would otherwise change. In tests that scaling itself lowered a state by up to 0.14 eV (2% of an ionisation energy), and which states had it isn't recorded. The shift can also miss much of a degenerate level's lowering, which matters most in small radicals of heavy metals. Adiabatic values and thresholds are for 0 K, with the same unscaled zero-point energies. Vertical ones have none. An affinity is positive where the anion lies below the neutral.", "neutrals_whose_search_was_refined_in_PBE0-D3(BJ)_in_dft": ["RuCp(allyl)(CO)", "Ru(allyl)(CO)", "Cp", "RuCp(CO)", "allyl", "RuCp(allyl)", "CO"]}, "checks_against_measurements": ["On 24 measured vertical ionisation energies of transition metals' compounds (d⁰ and d¹⁰ halides and oxides, metallocenes and two carbonyls), ωB97M-V is off by a mean of 0.22 eV (2.3%), which passes the limit of 5% that was set beforehand, as do its trends. It had no case like this one, so this counts as unchecked.", "On 23 measured adiabatic ionisation energies of transition metals' compounds (small oxides, carbonyls, Cp compounds and three monofluorides), ωB97M-V is off by a mean of 0.22 eV (2.9%), which passes the limit of 5% that was set beforehand, as do its trends. It had no case like this one, so this counts as unchecked.", "On 36 measured adiabatic electron affinities of transition metals' compounds (mostly oxides and carbonyls, with only two halides), ωB97M-V is off by a mean of 0.20 eV (9.8%), which passes the limit of 12% that was set beforehand, as do its trends. It had no case like this one, so this counts as unchecked.", "On 14 measured vertical detachment energies (two thirds of them of metal halides' closed-shell anions), ωB97M-V is off by a mean of 0.13 eV (2.7%), but that is too few to judge. It gave no value for 1 more. Its mean signed error is -2.0%, and its largest is 0.22 eV. Its differences between related molecules are 17% off, and 5 of the 5 that are clearly not zero have the right sign. The other methods' mean errors are PBE0-D3(BJ) 11.1% on 14, r²SCAN-D4 15.0% on 14, B2GP-PLYP-D3(BJ) 5.4% on 14, CCSD(T) 1.2% on 14.", "On 16 measured thresholds of dissociative ionisation (of halomethanes, three hydrides and three carbonyls), ωB97M-V is off by a mean of 0.25 eV (2.1%), which passes the limit of 3% that was set beforehand, as do its trends. It had no case like this one, so this counts as unchecked.", "Vertical affinities and the other thresholds have no check of their own."], "check_of_the_search": "120 of these molecules, of up to 25 atoms, were drawn at random and calculated again from other starts, with twice the search. Of 63 main-group ones, 59 kept their ionisation energies and adiabatic affinity within 0.05 eV (about 0.5% of an ionisation energy), and in 1 a value changed by over 0.2 eV or only one search found the ion. Of 57 with a transition metal, 54 kept their ionisation energies and adiabatic affinity within 0.05 eV (about 0.5% of an ionisation energy), and in none a value changed by over 0.2 eV or only one search found the ion.", "check_in_a_second_code": "Psi4 1.11 repeated ωB97M-V's single points for 56 small molecules drawn at random, from its own first guess and with no search for the electronic state. Of 99 adiabatic ionisation energies and affinities, 88 agree within 0.02 eV (about 0.2% of an ionisation energy, or 1% of an affinity), and 9 differ by over 0.1 eV. In 8 of those Psi4's total energies are the higher, as they would be if it stopped in a higher state. The median difference is 0.3 meV. ", "doubts": ["Some of these results are doubtful; see the notes after them."], "ionisation": {"vertical_ionisation_energy": {"eV": {"ωB97M-V": 7.71, "PBE0-D3(BJ)": 7.65, "r²SCAN-D4": 7.68, "B2GP-PLYP-D3(BJ)": 7.87}, "agreement": "They agree on its sign, and span 0.22 eV (3% of ωB97M-V's).", "of_which_eV": {"spin–orbit": -0.02}}, "adiabatic_ionisation_energy": {"eV": {"ωB97M-V": 7.16, "PBE0-D3(BJ)": 7.15, "r²SCAN-D4": 7.14, "B2GP-PLYP-D3(BJ)": 7.28}, "agreement": "They agree on its sign, and span 0.14 eV (2% of ωB97M-V's).", "of_which_eV": {"zero-point": 0.01, "spin–orbit": 0.0}}, "the_ion's_relaxation_from_the_neutral's_structure_in_ωB97M-V_eV": -0.58, "the_orbital_that_is_emptied_in_ωB97M-V": {"percent_on": {"Ru 4d": 83, "C 2p": 11}, "rms_radius_Å": 1.3, "without_that_electron_it_is_a": "doublet"}}, "attachment": {"adiabatic_electron_affinity": {"the_ion_is": "rearranged", "eV": {"ωB97M-V": -0.11, "PBE0-D3(BJ)": -0.11, "r²SCAN-D4": 0.0, "B2GP-PLYP-D3(BJ)": -0.22}, "agreement": "They leave its sign open, as one is within 0.05 eV of zero, and span 0.22 eV (200% of ωB97M-V's).", "of_which_eV": {"zero-point": 0.16, "spin–orbit": 0.0}}, "anion's_vertical_detachment_energy": {"the_ion_is": "rearranged", "eV": {"ωB97M-V": 1.89, "PBE0-D3(BJ)": 1.92, "r²SCAN-D4": 1.91, "B2GP-PLYP-D3(BJ)": 1.95}, "agreement": "They agree on its sign, and span 0.06 eV (3% of ωB97M-V's).", "of_which_eV": {"spin–orbit": -0.02}}, "the_extra_electron's_orbital_in_the_relaxed_anion_in_ωB97M-V": {"percent_on": {"Ru 4d": 59, "C 2p": 32}, "rms_radius_Å": 1.8, "without_that_electron_it_is_a": "singlet"}, "notes": ["At the neutral's structure, RuCp(allyl)(CO)⁻ isn't bound in these calculations, so no vertical affinity is given.", "RuCp(allyl)(CO)⁻ has 1 stretched or broken Ru–C bond (3.91 Å).", "A spectrum is unlikely to show the adiabatic value, since that form is so unlike the neutral, and a barrier may lie between them.", "In the search's def2-SVP, the lowest form with the neutral's bonds is a doublet 0.1 eV higher, which may not be a minimum.", "In ωB97M-V the anion lies above the neutral and a free electron, so it's at best metastable."]}, "breaking": {"a_threshold_is": "The least energy that an electron has to bring, for two parts at rest in their lowest forms. An ion can appear later than that, since no barrier or rate of breaking is calculated, and attachment happens only at the molecule's resonances, which aren't calculated either. A negative threshold means that the step gives out energy. To break a bond into neutrals or an ion pair, an electron usually has to excite the molecule first, which can take several eV more than the energy given. Only the breaks that are listed were calculated, and another, such as one within a ligand or the loss of H2 or HX, may need less.", "breaks": [{"parts": [{"species": "Ru(allyl)(CO)", "name": "(allyl)(carbonyl)ruthenium", "spins": {"Ru(allyl)(CO)": "doublet", "Ru(allyl)(CO)⁺": "singlet", "Ru(allyl)(CO)⁻": "singlet"}, "in_ωB97M-V_eV": {"adiabatic ionisation energy": 6.96, "adiabatic electron affinity": 0.83}}, {"species": "Cp", "name": "cyclopentadienyl radical", "spins": {"Cp": "doublet", "Cp⁺": "triplet", "Cp⁻": "singlet"}, "in_ωB97M-V_eV": {"adiabatic ionisation energy": 8.32, "adiabatic electron affinity": 1.78}}], "thresholds": [{"bond dissociation energy at 0 K": "RuCp(allyl)(CO) → Ru(allyl)(CO) + Cp", "eV": {"ωB97M-V": 4.29, "PBE0-D3(BJ)": 4.2, "r²SCAN-D4": 4.16, "B2GP-PLYP-D3(BJ)": 4.69}, "agreement": "They agree on its sign, and span 0.53 eV (12% of ωB97M-V's).", "of_which_eV": {"zero-point": -0.25, "spin–orbit": -0.01}}, {"dissociative ionisation": "e⁻ + RuCp(allyl)(CO) → Ru(allyl)(CO)⁺ + Cp + 2 e⁻", "eV": {"ωB97M-V": 11.25, "PBE0-D3(BJ)": 11.21, "r²SCAN-D4": 11.17, "B2GP-PLYP-D3(BJ)": 11.65}, "agreement": "They agree on its sign, and span 0.48 eV (4% of ωB97M-V's).", "of_which_eV": {"zero-point": -0.2, "spin–orbit": 0.0}, "dissociation_energy_of_RuCp(allyl)(CO)⁺_into_these_in_ωB97M-V_eV": 4.09}, {"dissociative ionisation": "e⁻ + RuCp(allyl)(CO) → Ru(allyl)(CO) + Cp⁺ + 2 e⁻", "eV": {"ωB97M-V": 12.6, "PBE0-D3(BJ)": 12.44, "r²SCAN-D4": 12.36, "B2GP-PLYP-D3(BJ)": 12.87}, "agreement": "They agree on its sign, and span 0.51 eV (4% of ωB97M-V's).", "of_which_eV": {"zero-point": -0.17, "spin–orbit": -0.01}, "dissociation_energy_of_RuCp(allyl)(CO)⁺_into_these_in_ωB97M-V_eV": 5.45}, {"dissociative attachment": "e⁻ + RuCp(allyl)(CO) → Ru(allyl)(CO)⁻ + Cp", "eV": {"ωB97M-V": 3.46, "PBE0-D3(BJ)": 3.26, "r²SCAN-D4": 3.08, "B2GP-PLYP-D3(BJ)": 3.26}, "agreement": "They agree on its sign, and span 0.38 eV (11% of ωB97M-V's).", "of_which_eV": {"zero-point": -0.3, "spin–orbit": 0.0}, "dissociation_energy_of_RuCp(allyl)(CO)⁻_into_these_in_ωB97M-V_eV": 3.35}, {"dissociative attachment": "e⁻ + RuCp(allyl)(CO) → Ru(allyl)(CO) + Cp⁻", "eV": {"ωB97M-V": 2.5, "PBE0-D3(BJ)": 2.47, "r²SCAN-D4": 2.47, "B2GP-PLYP-D3(BJ)": 2.85}, "agreement": "They agree on its sign, and span 0.38 eV (15% of ωB97M-V's).", "of_which_eV": {"zero-point": -0.25, "spin–orbit": -0.01}, "dissociation_energy_of_RuCp(allyl)(CO)⁻_into_these_in_ωB97M-V_eV": 2.4}, {"ion pair": "e⁻ + RuCp(allyl)(CO) → Ru(allyl)(CO)⁺ + Cp⁻ + e⁻", "eV": {"ωB97M-V": 9.47, "PBE0-D3(BJ)": 9.48, "r²SCAN-D4": 9.48, "B2GP-PLYP-D3(BJ)": 9.81}, "agreement": "They agree on its sign, and span 0.34 eV (4% of ωB97M-V's).", "of_which_eV": {"zero-point": -0.2, "spin–orbit": 0.0}}]}, {"parts": [{"species": "RuCp(CO)", "name": "carbonyl(cyclopentadienyl)ruthenium", "spins": {"RuCp(CO)": "doublet", "RuCp(CO)⁺": "singlet", "RuCp(CO)⁻": "triplet"}, "in_ωB97M-V_eV": {"adiabatic ionisation energy": 6.39, "adiabatic electron affinity": 1.09}}, {"species": "allyl", "name": "allyl radical", "spins": {"allyl": "doublet", "allyl⁺": "singlet", "allyl⁻": "singlet"}, "in_ωB97M-V_eV": {"adiabatic ionisation energy": 8.01, "adiabatic electron affinity": 0.49}}], "thresholds": [{"bond dissociation energy at 0 K": "RuCp(allyl)(CO) → RuCp(CO) + allyl", "eV": {"ωB97M-V": 3.57, "PBE0-D3(BJ)": 3.53, "r²SCAN-D4": 3.45, "B2GP-PLYP-D3(BJ)": 3.96}, "agreement": "They agree on its sign, and span 0.51 eV (14% of ωB97M-V's).", "of_which_eV": {"zero-point": -0.21, "spin–orbit": -0.01}}, {"dissociative ionisation": "e⁻ + RuCp(allyl)(CO) → RuCp(CO)⁺ + allyl + 2 e⁻", "eV": {"ωB97M-V": 9.96, "PBE0-D3(BJ)": 10.03, "r²SCAN-D4": 10.03, "B2GP-PLYP-D3(BJ)": 10.33}, "agreement": "They agree on its sign, and span 0.37 eV (4% of ωB97M-V's).", "of_which_eV": {"zero-point": -0.16, "spin–orbit": -0.01}, "dissociation_energy_of_RuCp(allyl)(CO)⁺_into_these_in_ωB97M-V_eV": 2.8}, {"dissociative ionisation": "e⁻ + RuCp(allyl)(CO) → RuCp(CO) + allyl⁺ + 2 e⁻", "eV": {"ωB97M-V": 11.58, "PBE0-D3(BJ)": 11.72, "r²SCAN-D4": 11.75, "B2GP-PLYP-D3(BJ)": 11.93}, "agreement": "They agree on its sign, and span 0.35 eV (3% of ωB97M-V's).", "of_which_eV": {"zero-point": -0.15, "spin–orbit": -0.01}, "dissociation_energy_of_RuCp(allyl)(CO)⁺_into_these_in_ωB97M-V_eV": 4.42}, {"dissociative attachment": "e⁻ + RuCp(allyl)(CO) → RuCp(CO)⁻ + allyl", "eV": {"ωB97M-V": 2.47, "PBE0-D3(BJ)": 2.33, "r²SCAN-D4": 2.11, "B2GP-PLYP-D3(BJ)": 2.57}, "agreement": "They agree on its sign, and span 0.46 eV (19% of ωB97M-V's).", "of_which_eV": {"zero-point": -0.27, "spin–orbit": -0.01}, "dissociation_energy_of_RuCp(allyl)(CO)⁻_into_these_in_ωB97M-V_eV": 2.37}, {"dissociative attachment": "e⁻ + RuCp(allyl)(CO) → RuCp(CO) + allyl⁻", "eV": {"ωB97M-V": 3.08, "PBE0-D3(BJ)": 3.13, "r²SCAN-D4": 3.11, "B2GP-PLYP-D3(BJ)": 3.5}, "agreement": "They agree on its sign, and span 0.42 eV (14% of ωB97M-V's).", "of_which_eV": {"zero-point": -0.29, "spin–orbit": -0.01}, "dissociation_energy_of_RuCp(allyl)(CO)⁻_into_these_in_ωB97M-V_eV": 2.98}, {"ion pair": "e⁻ + RuCp(allyl)(CO) → RuCp(CO)⁺ + allyl⁻ + e⁻", "eV": {"ωB97M-V": 9.47, "PBE0-D3(BJ)": 9.63, "r²SCAN-D4": 9.7, "B2GP-PLYP-D3(BJ)": 9.86}, "agreement": "They agree on its sign, and span 0.39 eV (4% of ωB97M-V's).", "of_which_eV": {"zero-point": -0.24, "spin–orbit": -0.01}}]}, {"parts": [{"species": "RuCp(allyl)", "name": "(allyl)(cyclopentadienyl)ruthenium", "spins": {"RuCp(allyl)": "singlet", "RuCp(allyl)⁺": "doublet", "RuCp(allyl)⁻": "doublet"}, "in_ωB97M-V_eV": {"adiabatic ionisation energy": 6.71, "adiabatic electron affinity": 0.64}}, {"species": "CO", "name": "carbon monoxide", "spins": {"CO": "singlet", "CO⁺": "doublet"}, "in_ωB97M-V_eV": {"adiabatic ionisation energy": 14.21}, "notes": ["No form of CO⁻ was found that holds its electron and lies less than 1 eV above CO, in ωB97X-D3(BJ) and without zero-point energy."]}], "thresholds": [{"bond dissociation energy at 0 K": "RuCp(allyl)(CO) → RuCp(allyl) + CO", "eV": {"ωB97M-V": 1.92, "PBE0-D3(BJ)": 2.24, "r²SCAN-D4": 2.39, "B2GP-PLYP-D3(BJ)": 2.34}, "agreement": "They agree on its sign, and span 0.47 eV (24% of ωB97M-V's).", "of_which_eV": {"zero-point": -0.16, "spin–orbit": -0.01}}, {"dissociative ionisation": "e⁻ + RuCp(allyl)(CO) → RuCp(allyl)⁺ + CO + 2 e⁻", "eV": {"ωB97M-V": 8.63, "PBE0-D3(BJ)": 8.87, "r²SCAN-D4": 8.97, "B2GP-PLYP-D3(BJ)": 9.04}, "agreement": "They agree on its sign, and span 0.41 eV (5% of ωB97M-V's).", "of_which_eV": {"zero-point": -0.1, "spin–orbit": -0.01}, "dissociation_energy_of_RuCp(allyl)(CO)⁺_into_these_in_ωB97M-V_eV": 1.48}, {"dissociative ionisation": "e⁻ + RuCp(allyl)(CO) → RuCp(allyl) + CO⁺ + 2 e⁻", "eV": {"ωB97M-V": 16.14, "PBE0-D3(BJ)": 16.22, "r²SCAN-D4": 16.22, "B2GP-PLYP-D3(BJ)": 16.37}, "agreement": "They agree on its sign, and span 0.23 eV (1% of ωB97M-V's).", "of_which_eV": {"zero-point": -0.15, "spin–orbit": -0.01}, "dissociation_energy_of_RuCp(allyl)(CO)⁺_into_these_in_ωB97M-V_eV": 8.98}, {"dissociative attachment": "e⁻ + RuCp(allyl)(CO) → RuCp(allyl)⁻ + CO", "eV": {"ωB97M-V": 1.28, "PBE0-D3(BJ)": 1.59, "r²SCAN-D4": 1.66, "B2GP-PLYP-D3(BJ)": 1.66}, "agreement": "They agree on its sign, and span 0.38 eV (30% of ωB97M-V's).", "of_which_eV": {"zero-point": -0.26, "spin–orbit": 0.0}, "dissociation_energy_of_RuCp(allyl)(CO)⁻_into_these_in_ωB97M-V_eV": 1.18}, {"ion pair": "e⁻ + RuCp(allyl)(CO) → RuCp(allyl)⁻ + CO⁺ + e⁻", "eV": {"ωB97M-V": 15.5, "PBE0-D3(BJ)": 15.57, "r²SCAN-D4": 15.49, "B2GP-PLYP-D3(BJ)": 15.69}, "agreement": "They agree on its sign, and span 0.20 eV (1% of ωB97M-V's).", "of_which_eV": {"zero-point": -0.26, "spin–orbit": 0.0}}]}], "notes": ["In ωB97M-V the lowest dissociative ionisation here is e⁻ + RuCp(allyl)(CO) → RuCp(allyl)⁺ + CO + 2 e⁻, at 8.63 eV. It's the lowest in the other methods too.", "In ωB97M-V the lowest dissociative attachment here is e⁻ + RuCp(allyl)(CO) → RuCp(allyl)⁻ + CO, at 1.28 eV. It's the lowest in the other methods too."]}, "structures": [{"species": "RuCp(allyl)(CO)", "spin": "singlet", "in_ωB97X-D3(BJ)": {"parts": [{"part": "Ru", "count": 1, "Hirshfeld_charge_e": 0.32}, {"part": "Cp", "count": 1, "distances_Å": {"Ru–C": [2.205, 2.205, 2.229, 2.229, 2.233]}, "Hirshfeld_charge_e": -0.06}, {"part": "allyl", "count": 1, "distances_Å": {"Ru–C": [2.105, 2.176, 2.176]}, "Hirshfeld_charge_e": -0.16}, {"part": "CO", "count": 1, "distances_Å": {"Ru–C": 1.858}, "Hirshfeld_charge_e": -0.1}], "angles_degrees": {"C–Ru–Cp": [127], "C–Ru–allyl": [93], "Cp–Ru–allyl": [140]}, "zero_point_energy_eV": 4.541, "atoms_Å": "Ru 0.000 0.000 0.000; C -0.229 1.170 -1.884; C 0.382 1.981 -0.890; C -0.552 2.126 0.202; C -1.729 1.401 -0.132; C -1.530 0.801 -1.415; H 0.219 0.874 -2.832; H 1.370 2.436 -0.953; H -0.394 2.710 1.107; H -2.621 1.314 0.487; H -2.256 0.194 -1.956; C -0.842 -1.653 1.137; C -0.585 -2.010 -0.218; C 0.739 -1.910 -0.736; H -0.158 -1.980 1.926; H -1.887 -1.580 1.454; H -1.425 -2.112 -0.913; H 1.585 -2.265 -0.141; H 0.872 -2.027 -1.816; C 1.417 -0.044 1.200; O 2.298 -0.044 1.940"}}, {"species": "RuCp(allyl)(CO)⁺", "spin": "doublet", "⟨S²⟩_in_ωB97M-V": 0.75, "starts_relaxed": {"by the learned potential": 36, "by DFT": 2}, "in_ωB97X-D3(BJ)": {"parts": [{"part": "Ru", "count": 1, "Hirshfeld_charge_e": 0.46, "Hirshfeld_spin": 0.7}, {"part": "Cp", "count": 1, "distances_Å": {"Ru–C": [2.182, 2.204, 2.227, 2.257, 2.263]}, "Hirshfeld_charge_e": 0.29, "Hirshfeld_spin": 0.13}, {"part": "allyl", "count": 1, "distances_Å": {"Ru–C": [2.177, 2.178, 2.213]}, "Hirshfeld_charge_e": 0.17, "Hirshfeld_spin": 0.09}, {"part": "CO", "count": 1, "distances_Å": {"Ru–C": 1.933}, "Hirshfeld_charge_e": 0.08, "Hirshfeld_spin": 0.08}], "angles_degrees": {"C–Ru–Cp": [124], "C–Ru–allyl": [97], "Cp–Ru–allyl": [134]}, "zero_point_energy_eV": 4.556, "atoms_Å": "Ru 0.000 0.000 0.000; C 0.479 1.056 -1.944; C 1.049 1.747 -0.839; C -0.030 2.181 0.013; C -1.254 1.748 -0.577; C -0.937 1.034 -1.774; H 1.033 0.611 -2.769; H 2.109 1.947 -0.686; H 0.072 2.774 0.923; H -2.256 1.917 -0.180; H -1.656 0.590 -2.462; C 0.928 -1.773 -0.859; C -0.121 -2.173 0.017; C -1.410 -1.685 -0.260; H 0.723 -1.726 -1.932; H 1.962 -2.012 -0.596; H 0.102 -2.634 0.985; H -1.741 -1.591 -1.297; H -2.201 -1.786 0.489; C 1.181 -0.192 1.518; O 1.913 -0.265 2.379"}}, {"species": "RuCp(allyl)(CO)⁻", "spin": "doublet", "⟨S²⟩_in_ωB97M-V": 0.76, "spins_relaxed": ["doublet", "quartet"], "starts_relaxed": {"by the learned potential": 32, "by DFT": 4}, "in_ωB97X-D3(BJ)": {"parts": [{"part": "Ru", "count": 1, "Hirshfeld_charge_e": 0.23, "Hirshfeld_spin": 0.78}, {"part": "Cp", "count": 1, "distances_Å": {"Ru–C": [2.266, 2.271, 2.274, 2.295, 2.298]}, "Hirshfeld_charge_e": -0.45, "Hirshfeld_spin": 0.12}, {"part": "allyl", "count": 1, "distances_Å": {"Ru–C": [2.145, 3.004, 3.906]}, "Hirshfeld_charge_e": -0.44, "Hirshfeld_spin": 0.04}, {"part": "CO", "count": 1, "distances_Å": {"Ru–C": 1.816}, "Hirshfeld_charge_e": -0.34, "Hirshfeld_spin": 0.06}], "angles_degrees": {"C–Ru–Cp": [134], "C–Ru–allyl": [117], "Cp–Ru–allyl": [106]}, "zero_point_energy_eV": 4.38, "atoms_Å": "Ru 0.000 0.000 0.000; C 0.421 1.134 1.922; C 1.673 0.782 1.327; C 1.747 -0.645 1.292; C 0.558 -1.173 1.896; C -0.257 -0.074 2.280; H 0.035 2.142 2.075; H 2.438 1.472 0.971; H 2.575 -1.232 0.893; H 0.319 -2.228 2.028; H -1.243 -0.135 2.741; C -1.782 0.955 -0.718; C -2.670 1.315 0.407; C -2.814 2.513 1.011; H -1.435 1.858 -1.258; H -2.317 0.309 -1.433; H -3.259 0.479 0.817; H -2.253 3.392 0.669; H -3.469 2.644 1.880; C 0.130 -1.079 -1.454; O 0.252 -1.827 -2.353"}}], "notes_on_the_results": {"doubts": ["ωB97M-V lies 0.32 eV outside the other functionals' range for RuCp(allyl)(CO) → RuCp(allyl) + CO (and over 0.3 eV for 1 more threshold), so the main value is unsure. In smaller compounds of transition metals where it did so, CCSD(T) usually lay towards the others.", "The triplet of Ru(allyl)(CO)⁻ lies too close to its singlet to be sure of its spin."]}, "run_times": ["ωB97X-D3(BJ) relaxations of a neutral species, with its vibrations, and its single points in four functionals and with spin–orbit coupling, and its ions at that structure, its Hartree–Fock orbitals and its dipole in small fields, in PySCF (21 atoms): 925 s on 16 vCPUs (AMD EPYC).", "search over the ions' shapes, conformers and spins, with the learned potential OrbMol-v2, 6 runs (8 to 21 atoms): 28 to 308 s each on 4 vCPUs (AMD EPYC).", "ωB97X-D3(BJ) relaxations of a cation, with its vibrations, and its single points in four functionals and with spin–orbit coupling, in PySCF (21 atoms): 1,502 s on 16 vCPUs (AMD EPYC).", "ωB97X-D3(BJ) relaxations of an anion, with its vibrations, and its single points in four functionals and with spin–orbit coupling, in PySCF (21 atoms): 3,012 s on 16 vCPUs (AMD EPYC).", "ωB97X-D3(BJ) relaxations of an anion, with a single point in ωB97M-V, in PySCF (21 atoms): 218 s on 8 vCPUs (AMD EPYC).", "ωB97X-D3(BJ) relaxations of a neutral species, with its vibrations, and its single points in four functionals and with spin–orbit coupling, and its ions at that structure, its Hartree–Fock orbitals and its dipole in small fields, in PySCF, 3 runs (11 to 19 atoms): 1,178 to 1,808 s each on 8 vCPUs (AMD EPYC, Intel Xeon).", "ωB97X-D3(BJ) relaxations of a cation, with its vibrations, and its single points in four functionals and with spin–orbit coupling, in PySCF, 3 runs (11 to 19 atoms): 967 to 1,144 s each on 8 vCPUs (AMD EPYC).", "ωB97X-D3(BJ) relaxations of an anion, with its vibrations, and its single points in four functionals and with spin–orbit coupling, in PySCF, 3 runs (11 to 19 atoms): 1,727 to 2,615 s each on 8 vCPUs (AMD EPYC).", "ωB97X-D3(BJ) relaxations of a neutral species, with its vibrations, and its single points in four functionals and with spin–orbit coupling, and its ions at that structure, its Hartree–Fock orbitals and its dipole in small fields, in PySCF, 3 runs (2 to 10 atoms): 21 to 519 s each on 4 vCPUs (AMD EPYC).", "ωB97X-D3(BJ) relaxations of a cation, with its vibrations, and its single points in four functionals and with spin–orbit coupling, in PySCF, 3 runs (2 to 10 atoms): 26 to 537 s each on 4 vCPUs (AMD EPYC).", "ωB97X-D3(BJ) relaxations of an anion, with its vibrations, and its single points in four functionals and with spin–orbit coupling, in PySCF, 2 runs (8 to 10 atoms): 205 to 441 s each on 4 vCPUs (AMD EPYC).", "ωB97X-D3(BJ) relaxations of an anion, in PySCF (2 atoms): 14 s on 4 vCPUs (AMD EPYC)."]}